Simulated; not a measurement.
{"defect": "a dangling bond on Si, backed by three Si (a centre of the Pb family)", "passivant": "H", "place": "0.9 Å into the Si from interface 1, Si(001) under Si₄O₅N₂", "stack": "Si₄O₅N₂ on Si(001)", "series": ["one dangling bond's passivants (at H119, a dangling bond on Si, backed by three Si (a centre of the Pb family)) in a stack of Si₄O₅N₂ on Si(001), by the passivant", "H on the dangling bonds in a stack of Si₄O₅N₂ on Si(001)"], "model": "The clean cell has 236 atoms and is 11.5 × 11.5 Å in the plane. It repeats 18 Å of Si and 11 Å of amorphous Si₄O₅N₂, with no vacuum. In the plane the Si has r²SCAN's lattice constant (a = 5.444 Å). The film is one small, fully bonded network of about 2.4 g/cm³, which stands in for the glass. The channel's atoms with one, two and three bonds to O or N number 4, 4 and 1 at interface 1, and 4, 5 and 3 at interface 2. The cell is one of 48 networks that were annealed by switching bonds under a model of springs, with six H atoms on chosen sorts of site. The learned potential PET-MAD relaxed the lowest, and r²SCAN chose among eight for a low energy, a clean gap, a small field in the channel and a usual density. The cell was aged until 47 anneals and pushes with PET-MAD proposed nothing that r²SCAN put 0.01 eV lower. r²SCAN then relaxed its atoms and its period. A real interface has many local structures, and this is only one.", "method": "Plane-wave PAW DFT in our DFT code, with waves that fade out about a cutoff of 510 eV and end at 561, the one k-point (¼, ¼, ¼) and 0.01 eV of Gaussian smearing. The meta-GGA r²SCAN and the screened hybrid HSE06 each relaxed all the atoms, at a fixed lattice. The learned potential PET-MAD, which knows no charge, relaxed 10 starts of the bare defect and 13 with the passivant, and proposed their forms. Rough neutral single points, and then the relaxed states' orbitals, suggested which charges could be stable with the Fermi level between about -1.6 and 2.7 eV on HSE06's scale below. No charge past ±4 was tried, nor past ±2 in a cell that differs from the clean one only by an O atom or an added H. r²SCAN relaxed the likeliest forms, and any that were built by rule, with the charge +1, 0 or −1 when bare and 0 with the passivant. In each charge that the passivated one held, it also relaxed any new form among the lowest two that another learned potential found from those forms and 32 or more distortions. HSE06 relaxed the lowest of them, and further starts. Each charge's lowest state was then solved again with a free spin and a search for lower electronic states. A charge counts only if it stays at the defect, and its periodic images are removed by this study's own solution of Komsa and Pasquarello's model for layered dielectrics. The single points are only of the charges that HSE06 holds. So small a cell can't show a shallow level. A layer's band edges are calculated apart, in the same functional on a k-mesh, and lined up by the potential at its inner atoms. They are the bulk material's, and lack a thin layer's confinement, though a monolayer's are those of the lone sheet. A crystal's have r²SCAN's shift from spin–orbit coupling, which nothing else has, and a glass's lie in the tails of its bands. No energy has vibrations or temperature.", "known_errors": "Against 10 measured activation energies of H₂'s reaction with dangling bonds and of the H's loss, with zero-point terms, HSE06 was 0.35 eV off on average (16% of their size). That missed our marks, but beat predicting no change between like cases. The others' mean misses were: HISS 0.36 eV (17%), r²SCAN 0.39 eV (18%). At the Si and Ge of a channel, its barriers counted from H₂ in the gas were on average 0.33 eV too low (21%), and its energies to free an H atom 0.48 eV too high (18%). Some of the measured barriers count from H₂ dissolved in the oxide, which could move that first error by 0.1 eV (6%) either way. Those are all in Si, SiGe, SiC or SiO₂, and no other material's, passivant's or step's energy was checked. r²SCAN's anharmonic X–H stretches were on average 2.6% from 12 measured ones, some of them on free surfaces. That failed our check, as it did no better between like cases than predicting no change. Against 10 measured levels of dangling bonds at Si and SiC under SiO₂, HSE06 was 0.58 eV off on average (28% of the gap). That failed our check, as it did no better between like cases than predicting no change. On Si its +1/0 levels were on average 0.31 eV too low (28%), and its 0/−1 levels 0.13 eV too high (12%). On SiC those of a C adatom over a second-layer C, which may not be the measured centre, were 2.01 eV too high (62%). Against 46 measured levels of main-group defects in bulk crystals, placed in the middle of such stacks' channels, HSE06 gave a value for 43, and was 0.13 eV off on average (7% of the gap). That missed our marks, but beat predicting no change between like cases. Against 24 measured levels of transition metals placed likewise, HSE06 was 0.18 eV off on average (13% of the gap). That passed our check. Against 9 measured levels in insulators, which are less surely assigned, HSE06 gave a value for 7, and was 0.54 eV off on average (8% of the insulator's calculated gap), mostly too low. That missed our marks, but beat predicting no change between like cases. Against 36 measured valence offsets at insulators, HSE06 was 0.73 eV off on average (36% of their size), mostly too low. That missed our marks, but beat predicting no change between like cases. HSE06's isotropic hyperfine couplings were a median of 22% from 9 measured ones. That missed our marks, but beat predicting no change between like cases. A 4×4 k-mesh moved r²SCAN's formation energies of seven defects by up to 0.03 eV (about 1%) in a stack on Si that is 12 Å wide, and a Si vacancy's by 0.18 eV (about 5%) in one of 11 Å. The search for forms had one round unless the method says two, and it can miss a lower one, above all in a glass. After one round, a harder search put some charge over 0.1 eV lower in r²SCAN in 18 of 70 random defects, by 0.55 eV on average (19% of those formation energies) and up to 1.3. After two, a third round did so in 8 of 50 others, by 0.47 eV on average (23% of those formation energies) and up to 1.0. A state with fewer than two unpaired electrons had our DFT code's light search for lower electronic states, and its standard one lowered none of 180 such states. In 139 defects, VASP's r²SCAN levels on the same structures differed by 0.02 eV on average (0.8% of the first layer's HSE06 gap). In 73 cases drawn at random, a wider search from another seed found a passivated form over 0.1 eV lower in r²SCAN for 21, by up to 3.44 eV (74% of its binding energy). In 69 cases, VASP's r²SCAN binding energy on the same structures differed by 0.03 eV on average (0.5%).", "notes": ["The passivated site is the clean stack's own, which was built round this H.", "In each charge the search preferred forms in which the passivant stays as a cap on that atom. One with other bonds can be lower.", "The lone interstitial: In HSE06's charge +1 it brings the new bonds Si75–H237 and Si84–H237. In HSE06's charge −1 it brings the new bond Si75–H237.", "Bare: At a level outside the gap of Si, one of the two charges would in time give its carrier to those bands. It stays at the defect here, since this thin cell's gap is wider or its own atoms hold it.", "With the passivant: No other charge was run, as no form had an orbital at the defect that could take one in that range. This cell can't show a shallow level.", "The interstitial H that some binding energies count from isn't at the named place in every charge. In HSE06 its charge −1 lies 7.4 Å into the Si."], "conventions": "Edges, levels and orbitals count from each functional's own valence edge of Si, where that layer comes nearest to the bare defect, though a lone interstitial inside that layer counts from the edge at its own place. A built-in field makes that edge vary with depth, which moves any energy that changes the charge. A binding energy is what it takes to remove the passivant, and a reaction energy is negative where passivation gives energy off. An energy at an edge or at mid-gap has the Fermi level there in Si, and each defect in its lowest held charge. Atoms keep their numbers in the clean stack, added ones follow those, and z runs across the layers. Each near atom is at its periodic image nearest the defect, so a bond may cross the cell's edge. An IAO charge is an atom's charge in our DFT code's intrinsic atomic orbitals.", "band_edges_eV": {"HSE06": {"Si": {"valence": 0.0, "conduction": 1.13}, "amorphous Si₄O₅N₂": {"valence": -2.5, "conduction": 3.51}}, "HISS": {"Si": {"valence": 0.0, "conduction": 1.41}, "amorphous Si₄O₅N₂": {"valence": -2.82, "conduction": 4.04}}, "TASK": {"Si": {"valence": 0.0, "conduction": 1.0}, "amorphous Si₄O₅N₂": {"valence": -2.38, "conduction": 4.25}}, "r²SCAN": {"Si": {"valence": 0.0, "conduction": 0.76}, "amorphous Si₄O₅N₂": {"valence": -2.1, "conduction": 2.94}}, "G₀W₀ from HSE06, in the bulk crystal, on HSE06's scale, with no like correction to the defect's levels": {"known_error": "G₀W₀'s edges aren't shown to be better than the hybrids'. It has no vertex terms or vibrations, its gap of Si is 1.41 eV, or 26% over the 1.12 measured at room temperature, and a start from r²SCAN made seven crystals' gaps 6 to 15% narrower.", "Si": {"valence": -0.55, "conduction": 0.86}}}, "binding_energy_eV": {"against a free H atom": {"with both in charge 0": {"HSE06": 3.19, "HISS": 3.23, "r²SCAN": 3.2}, "at the valence edge": {"HSE06": 3.19, "HISS": 3.23, "r²SCAN": 3.2}, "at mid-gap": {"HSE06": 3.19, "HISS": 3.23, "r²SCAN": 3.2}, "at the conduction edge": {"HSE06": 3.15, "HISS": 3.23, "r²SCAN": 3.2}}, "against interstitial H, as found at one place 5.5 Å into the Si": {"at the valence edge, where HSE06 gives that the charge +1": {"HSE06": 1.64, "r²SCAN": 1.78}, "at mid-gap, where HSE06 gives that the charge +1": {"HSE06": 2.2, "r²SCAN": 2.16}, "at the conduction edge, where HSE06 gives that the charge −1": {"HSE06": 2.13, "r²SCAN": 2.23}}}, "reaction_energy_at_mid-gap_eV": {"exchanging atoms with H₂ molecules": {"HSE06": -0.93, "HISS": -0.97, "r²SCAN": -0.87}}, "effect on the gap of Si": {"bare, it has a deep level in the gap; with the passivant, it is neutral across the gap": ["HSE06"], "bare, it is neutral across the gap; with the passivant, it is neutral across the gap": ["HISS", "r²SCAN"]}, "lowest_held_charges_as_the_Fermi_level_rises_through_that_gap": {"bare": {"HSE06": ["0", "−1"], "HISS": ["0"], "TASK": ["0", "−1"], "r²SCAN": ["0"]}, "passivated": {"HSE06": ["0"], "HISS": ["0"], "r²SCAN": ["0"]}}, "charge_transition_levels_eV": {"bare": {"+1/0": {"HSE06": -0.16, "HISS": -0.07, "TASK": -0.35}, "0/−1": {"HSE06": 1.08, "HISS": 1.42, "TASK": 0.94, "r²SCAN": 0.83}}, "passivated": "No deep level was found."}, "agreement_of_the_functionals": {"spread_of_the_binding_energy_at_mid-gap": "0.04 eV, or 1% of HSE06's binding energy", "all_give_the_reaction_with_the_elements_one_sign": true, "all_give_one_effect_on_the_gap": false}, "bare_at_mid-gap_in_HSE06": [{"charge": "0", "net_spin_moment_mu_B": 1, "atoms": [{"atom": "Si112", "bonds_angstrom": {"Si103": 2.292, "Si104": 2.311, "Si118": 2.33}, "bond_angles_degrees": [116.6, 119.2, 124.2], "iao_charge": -0.13, "iao_charge_in_the_clean_stack": -0.01}], "largest_move_of_a_host_atom_angstrom": {"within 5 Å": 0.31, "beyond": 0.02}, "hirshfeld_spins": {"Si112": 0.58}, "hyperfine_couplings_MHz": [{"atom": "Si112", "isotope": "Si-29", "isotropic": -100.7, "principal_values": [-250.7, -26.3, -25.3]}, {"atom": "Si94", "isotope": "Si-29", "isotropic": -36.2, "principal_values": [-42.1, -33.6, -32.9]}, {"atom": "Si118", "isotope": "Si-29", "isotropic": 35.6, "principal_values": [32.3, 34.5, 40.0]}, {"atom": "Si93", "isotope": "Si-29", "isotropic": -33.9, "principal_values": [-39.4, -31.3, -30.8]}], "localised_orbitals": [{"eV": -0.19, "spin": "up", "filling": 1.0, "share_on_the_near_atoms": 0.6, "largest_shares": {"Si112": 0.35}}, {"eV": 1.33, "spin": "down", "filling": 0.0, "share_on_the_near_atoms": 0.54, "largest_shares": {"Si112": 0.3}}], "included_correction_for_periodic_images_eV": 0.0}], "passivated_in_HSE06": [{"charge": "0", "net_spin_moment_mu_B": 0, "atoms": [{"atom": "Si112", "bonds_angstrom": {"H119": 1.5, "Si103": 2.318, "Si104": 2.341, "Si118": 2.35}, "bond_angles_degrees": [96.0, 97.5, 99.8, 114.5, 117.7, 122.4], "iao_charge": -0.01, "iao_charge_in_the_clean_stack": -0.01}, {"atom": "H119", "bonds_angstrom": {"Si112": 1.5}, "iao_charge": -0.1, "iao_charge_in_the_clean_stack": -0.1}], "distances_across_the_defect_angstrom": {"Si112–H119": 1.5}, "largest_move_of_a_host_atom_angstrom": {"within 5 Å": 0.0, "beyond": 0.01}, "included_correction_for_periodic_images_eV": 0.0, "near_atoms_angstrom": {"Si112": [0.01, -0.75, 0.0], "H119": [-0.01, 0.75, 0.0], "Si118": [0.11, -0.99, 2.34], "Si104": [1.99, -1.04, -1.2], "Si103": [-1.92, -1.17, -1.21], "N134": [-0.69, 0.55, 2.93], "O222": [0.24, 2.77, 1.53], "Si93": [-1.92, 0.77, -2.58], "N139": [1.82, -1.04, 2.6], "Si97": [1.94, 0.87, -2.58], "O213": [-3.05, 0.17, 1.52], "Si109": [-0.03, 3.43, 0.04], "Si100": [-2.0, 2.68, -1.19], "Si105": [1.88, 2.87, -1.28], "Si180": [0.18, 2.1, 3.01], "Si117": [-3.61, -0.98, 0.46], "Si157": [-2.42, 0.38, 3.02], "N129": [-0.55, -2.5, 3.03], "Si113": [3.83, -0.98, 0.3]}}], "hydrogen's_vibrations_in_r²SCAN": {"charge": "0", "stretches_with_only_that_bond's_atoms_moving_per_cm": [{"bond": "Si112–H119", "length_angstrom": 1.499, "with_H": {"harmonic": 2130, "anharmonic_fundamental": 2059}, "with_D": {"harmonic": 1532, "anharmonic_fundamental": 1496}}], "harmonic_modes_of_its_H_with_all_other_atoms_held_per_cm": [597, 690, 2099], "their_zero_point_energy_eV": {"H": 0.21, "D": 0.149}}, "higher_forms_with_the_passivant": {"charge 0": {"r²SCAN": [{"eV_higher": 1.37, "net_spin_moment_mu_B": 0, "new_bonds_angstrom": {"Si100–O222": 1.65, "Si109–Si180": 2.57}, "broken_bonds_angstrom": {"Si100–Si109": 3.13, "Si180–O222": 3.24}}]}}, "run_times": ["r²SCAN relaxation in our DFT code, 42 runs (235 to 237 atoms): 60 to 641 s each on 16 vCPUs (AMD EPYC, AMD EPYC 9755, AMD EPYC 9R45, Intel Xeon, Intel Xeon 6975P-C).", "search of the defect's forms with the learned potential PET-MAD, 4 runs (235 to 237 atoms): 254 to 343 s each on 16 vCPUs (AMD EPYC, Intel Xeon).", "r²SCAN single point with a search for lower states in our DFT code, 11 runs (235 to 237 atoms): 84 to 299 s each on 16 vCPUs (AMD EPYC, AMD EPYC 9755, Intel Xeon).", "r²SCAN rough single points on the proposed forms in our DFT code, 10 runs (235 to 237 atoms): 40 to 181 s each on 16 vCPUs (AMD EPYC, AMD EPYC 9R45, Intel Xeon, Intel Xeon 6975P-C).", "HSE06 relaxation in our DFT code, 5 runs (236 to 237 atoms): 244 to 1,183 s each on 16 vCPUs (AMD EPYC, Intel Xeon).", "HSE06 single point with a search for lower states in our DFT code, 4 runs (235 to 236 atoms): 29 to 34 s each on one H200.", "HSE06 relaxation in our DFT code, 3 runs (235 atoms): 13 to 20 s each on one H200.", "HISS single point with a search for lower states in our DFT code, 3 runs (235 to 236 atoms): 48 to 75 s each on one H200.", "HISS single point with a search for lower states in our DFT code (235 atoms): 53 s on one H100.", "TASK single point with a search for lower states in our DFT code, 4 runs (235 to 236 atoms): 90 to 273 s each on 16 vCPUs (AMD EPYC).", "relaxations with a learned potential, and not DFT, 7 runs (236 to 237 atoms): 5 to 8 s each on one shared H100.", "HSE06 single point with a search for lower states in our DFT code, 4 runs (236 to 237 atoms): 659 to 1,080 s each on 32 vCPUs (Intel Xeon).", "HISS single point with a search for lower states in our DFT code (236 atoms): 1,022 s on 32 vCPUs (Intel Xeon).", "r²SCAN displacements of hydrogen in our DFT code (236 atoms): 961 s on 16 vCPUs (Intel Xeon)."]}